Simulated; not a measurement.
{"formula": "TaFeP2", "space_group": "Pnma", "property": "Bader charges", "method": {"name": "r²SCAN, with Bader's analysis of the density", "program": "our DFT code", "known_error": "In our tests on over 100 crystals, our DFT code's and VASP's mean charges of an element differed by 0.01 e in the median, and by about 0.3 e at most, in perchlorates, where our DFT code's match a calculation with all the electrons."}, "notes": ["Sites are numbered by element in the order of the structure's list, and are given only where an element's atoms differ by 0.05 e or more.", "A Bader charge is not an oxidation state: in a salt it's usually smaller, and in an alloy it also counts how the atoms share the space.", "Our own script averages the atoms' charges, and gives any maximum of the density on a bond between two like atoms of a non-metal or metalloid to those atoms.", "Electrons between the atoms, as in an electride, count as an atom's unless the density has a maximum there.", "The values leave out spin–orbit coupling.", "The remaining notes are on the crystal's structure and ground state.", "r²SCAN puts the magnetic metals Cr, Fe and Co too low in energy beside many of their compounds, so one that has been made can seem unstable, most of all where that element is among its competing phases.", "r²SCAN can give a metal moments that are too large, or that the real one lacks, and can choose the wrong order."], "values": {"mean_charges_e": {"Ta": 1.48, "Fe": 0.41, "P": -0.95}, "charges_of_unlike_sites_e": {"P1": -1.06, "P2": -0.83}, "mean_basin_volumes_Å3": {"Ta": 12.7, "Fe": 10.3, "P": 16.2}}, "structure": {"cell": {"a": 5.493, "b": 3.29, "c": 12.27}, "sites": [["Ta", "4c", 0.0093, 0.25, 0.1701], ["Fe", "4c", 0.0134, 0.25, 0.4174], ["P", "4c", 0.1471, 0.25, 0.692], ["P", "4c", 0.1954, 0.25, 0.963]], "relaxed_in": "r²SCAN", "starting_structure": "a guess, made by putting other elements into another crystal's structure, and relaxing or resizing it with learned potentials"}, "ground_state": {"method": "r²SCAN", "program": "our DFT code", "energy_above_hull_meV_per_atom": 93, "magnetic_order": "ferromagnetic"}, "run_times": {"this_property": ["Our DFT code, r²SCAN single point with Bader charges (16 atoms, 384 k-points, spin-polarised): 43 s on 16 vCPUs (AMD EPYC)."]}}